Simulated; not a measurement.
{"formula": "CeSeBr", "space_group": "P2_1/c", "property": "magnetic ordering temperature, exchange couplings and magnons", "method": {"name": "r²SCAN+rVV10 fit to collinear orders' energies, with a classical Monte Carlo", "program": "The DFT code and UppASD 6.0.2", "known_error": "Our tests had too few crystals with such spins to give its error."}, "notes": ["These values belong to the calculated collinear order, which may well not be the real one, and another order would have others.", "The couplings are from the energies of collinear orders, with the relaxed crystal held. 33 runs were made, in cells of up to 24 atoms. The k-meshes have 24 to 48 points.", "The Curie–Weiss temperature is much rougher than an ordering temperature, and can have the wrong sign where couplings compete.", "With the same couplings, quantum spins S would have mean-field and Curie–Weiss temperatures (S + 1)/S times as large as these classical ones.", "The remaining notes are on the crystal's structure and ground state.", "r²SCAN leaves the 4f electron of trivalent Ce at the Fermi level, which can make an insulator a metal. A partly filled 4f shell has several states in r²SCAN, and a calculation can end in one that is up to 0.1 eV per atom above the lowest.", "r²SCAN+rVV10 can choose the wrong magnetic order, or give one to a crystal that really has none."], "caution": "Some of these results are doubtful; see the notes after them.", "structure": {"cell": {"a": 7.261, "b": 7.183, "c": 7.41, "beta": 102.27}, "sites": [["Ce", "4e", 0.1877, 0.0441, 0.294], ["Se", "4e", 0.0654, 0.7462, 0.514], ["Br", "4e", 0.4482, 0.1912, 0.6457]], "relaxed_in": "r²SCAN+rVV10", "starting_structure": "a calculated one, made by putting other elements into a structure from the Materials Project or the Crystallography Open Database and relaxing it with the learned potential PET-OMat"}, "values": {"curie_temperature_K": null}, "ground_state": {"method": "r²SCAN+rVV10", "program": "dft", "energy_above_hull_meV_per_atom": 12, "magnetic_order": "ferromagnetic", "kind_of_order_is_decided_in_this_method": false}, "notes_on_the_results": {"notes": ["Those differ slightly, which adds to the error of any difference between the runs, and can by itself fail a check.", "The fit is too poor for any of the figures below to be given as a value. Such a misfit comes from couplings of more than two spins, from orbitals that are filled differently in different orders, or from longer couplings than could be fitted.", "They are fitted to E = −Σ J e·e over pairs of unit vectors, so a positive J favours parallel spins. There are 7 couplings, out to 5.9 Å, which take in those of longer bonds. Of the couplings, 4 are too small to tell from none, and taken as none. The fit misses the energies by 0.27 meV per spin, where those energies span 2.2 meV per spin. The spins are Ce 1.0 μB, by the orders' net moments. Spin–orbit coupling is left out, and the functional describes the f moments of Ce badly, so what follows may be far from the truth.", "The chief couplings in meV, each with the first atom's number of such neighbours: Ce–Ce +0.71 (2 at 4.47 Å), +0.33 (1 at 4.55 Å), +0.22 (2 at 4.74 Å).", "All of one atom's couplings add up to: Ce +2.19 meV.", "In the model this order is stable against every small turn, so no spiral, canting or other order lies lower.", "In a classical Monte Carlo (UppASD) it orders at 3.4 K, against 8.5 K in mean field. In one direction its order has next to no stiffness, since its layers or chains are hardly coupled or since couplings cancel, and a lone layer or chain of such spins never quite orders. So the Monte Carlo's figure is only an estimate: the temperature at which the order spreads across the finite sample that was simulated, or across one of its layers. Whether and where the real crystal orders would depend on its anisotropy and on quantum fluctuations, which are left out. The Curie–Weiss temperature is +8.5 K for these classical spins.", "Magnons, by UppASD's linear spin-wave theory without anisotropy: their band is 7.4 meV wide, and some spins twist almost freely, at least in one direction, so no stiffness is given for the long waves.", "The remaining notes are on the crystal's structure and ground state.", "The magnetic order is undecided, since the lowest states are too close to rank with confidence.", "Beside the open 4f shell of trivalent Ce, the gap in r²SCAN+rVV10 usually opens at the 4f levels, and one of this size was typically a third of HSE06's in our tests."]}, "run_times": {"this_property": ["r²SCAN+rVV10 single point, 20 runs (spin-polarised): from 3.7 min (12 atoms, 48 k-points) to 30 min (24 atoms, 24 k-points) on 16 vCPUs, summing to 4.1 h.", "r²SCAN+rVV10 single point, 13 runs (spin-polarised): from 20 s (12 atoms, 48 k-points) to 60 s (24 atoms, 24 k-points) on 16 vCPUs (Intel Xeon), summing to 8.6 min.", "UppASD, classical Heisenberg Monte Carlo temperature scan with the model's ground state and spin waves (4 spins and 10 couplings per cell, supercells of some thousands of spins): 31 s on 16 vCPUs (AMD EPYC).", "Together these used 67 vCPU-hours."]}}